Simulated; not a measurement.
{"formula": "PbSe", "space_group": "Cmcm", "property": "relaxed structure and formation energy", "method": {"name": "r²SCAN+rVV10", "program": "dft", "known_error": "On layered crystals in our tests, it missed measured formation enthalpies by 0.08 eV per atom and volumes by 1.9% on average."}, "notes": ["A learned potential took the relaxation's first steps, and DFT finished it. No distortion of lower symmetry was looked for, except any that an order of spins or orbitals brings, so the crystal may be unstable against one.", "The values with spin–orbit coupling rest on a further run, with no atom moved. All the others leave it out. In our tests on four compounds of Pb, formation energies lay 0.12 eV per atom below measured enthalpies on average without the coupling, and 0.03 below with it.", "The hull is built from a list of measured and predicted phases of these elements, in the same method. Most of those were relaxed by a learned potential and then loosely by DFT, which in a few left the potential's cell as it was.", "Without spin–orbit coupling, which lowers free atoms of Tl, Pb, Bi and Po, the cohesive energy is too high.", "The formation energy is relative to fcc Pb and trigonal Se.", "A real form can lie above another if it is made at high pressure or temperature. DFT can also misrank two forms, as r²SCAN puts rutile above anatase, and hcp Co above bcc.", "Without spin–orbit coupling, the gap in r²SCAN+rVV10 of a compound of Pb, Bi or Po can be far wider than the real one, as it is in PbTe and Bi₂Te₃.", "With spin–orbit coupling a gap in r²SCAN+rVV10 is usually too narrow, so it needn't be nearer the real one than the gap without."], "caution": "Some of these results are doubtful; see the notes after them.", "structure": {"cell": {"a": 4.276, "b": 11.997, "c": 4.432}, "sites": [["Pb", "4c", 0, 0.1284, 0.25], ["Se", "4c", 0, 0.3624, 0.25]], "relaxed_in": "r²SCAN+rVV10", "before_relaxation": {"source": "a calculated one from the Materials Project", "space_group": "Cmcm", "cell": {"a": 4.31, "b": 12.268, "c": 4.45}, "sites": [["Pb", "4c", 0, 0.1318, 0.25], ["Se", "4c", 0, 0.3613, 0.25]]}}, "values": {"formation_energy_eV_per_atom": -0.634, "energy_above_hull_meV_per_atom": 35, "cohesive_energy_eV_per_atom": 3.54, "band_gap_eV": 1.16, "gap_is_direct": false, "least_direct_gap_eV": 1.17, "density_g_per_cm3": 8.36, "volume_Å3_per_atom": 28.42, "magnetic_order": "none", "formation_energy_with_spin_orbit_eV_per_atom": -0.537, "band_gap_with_spin_orbit_eV": 0.69, "least_direct_gap_with_spin_orbit_eV": 0.72, "dimensions_of_bonding": 2, "is_polar": false, "nearest_neighbours_Å": {"Pb–Se": 2.81}, "neighbours": {"Pb": "5 Se (1 at 2.81 and 4 at 3.08 Å) [PbSe₅ square pyramid]", "Se": "5 Pb (1 at 2.81 and 4 at 3.08 Å)"}, "shortest_distances_of_other_pairs_Å": {"Pb–Pb": 3.79}, "lowest_mixture_of_other_formulas": [{"formula": "PbSe2", "space_group": "I4/mcm", "share_of_atoms": 0.75, "formation_energy_eV_per_atom": -0.416, "structure_is_from": "the Materials Project"}, {"formula": "Pb", "share_of_atoms": 0.25}], "energy_above_that_mixture_meV_per_atom": -323}, "measured": ["Measured on PbSe (Fm-3m): band gap 0.28 eV (300 K).", "Measured on PbSe (phase not stated): band gap 0.27 eV (300 K, direct, at L point).", "Measured on PbSe (phase not stated): band gap 0.26 eV (direct, at L point).", "Measured on PbSe (Fm-3m): cohesive energy 523 kJ/mol (heats of formation).", "Measured on PbSe (Fm-3m): cohesive energy 523 kJ/mol, or 2.71 eV per atom (heats of formation).", "Measured on PbSe (clausthalite, cubic, Fm-3m): density 8.1 g/cm³ (single crystal).", "Measured on PbSe (cubic, Fm-3m): density 8.15 g/cm³.", "Measured on PbSe (Fm-3m): density 8.1 g/cm³ (300 K).", "Measured on PbSe (Fm-3m): formation enthalpy -102.93 kJ/mol.", "Measured on PbSe (Fm-3m): formation enthalpy -100.3 kJ/mol (single crystal, from cell data at 490-600 K, recalculated to 298.15 K, electrochemical cell).", "Measured on PbSe (Fm-3m): formation enthalpy -99.2 kJ/mol (give or take 0.031, by oxide-melt solution calorimetry).", "Measured on PbSe (rocksalt, Fm-3m): smallest direct gap 0.29 eV (300 K).", "Measured on PbSe (rocksalt, Fm-3m): smallest direct gap 0.29 eV (300 K, direct).", "Measured on PbSe (Fm-3m): volume 28.45 Å³/atom (120 K, diffraction).", "Measured on PbSe (Fm-3m): volume 28.67 Å³/atom (298 K, diffraction)."], "notes_on_the_results": {"notes": ["In a separate calculation of its elastic constants at 0 K, a strain lowered the structure's energy, so it came out mechanically unstable. These values are for it undistorted.", "The strongest bonds, judged by their lengths, form layers, and the shortest contact between those is Pb–Pb at 3.79 Å.", "The crystal lies 35 meV per atom above another structure of this formula, a measured one (COD 9011360) in space group Fm-3m. That structure has a formation energy of −0.669 eV per atom and 28.9 Å³ per atom, and is listed with 2 atoms in its primitive cell. On its own mesh of k-points, that structure's gap is 0.9 eV in r²SCAN+rVV10 (a full calculation, which looks between those k-points, may find it up to 1 eV narrower, or closed).", "The relaxed crystal is itself among the listed phases, one from the Materials Project, and the Materials Project or the COD lists a sample in its space group.", "No moments survive from a start with parallel spins.", "The band gap is indirect, from a point near k = (0, 1, 0.38) to a point near k = (0.19, 1, 0). The least direct gap lies at a point near k = (0, 1, 0.39). Here k is in the reciprocal axes of the conventional cell."]}, "run_times": {"relaxation_and_ground_state": ["r²SCAN+rVV10 single point, 2 runs (4 atoms): 6 s (75 k-points) and 23 s (72 k-points, spin-polarised) on 4 vCPUs (Intel Xeon).", "r²SCAN+rVV10 relaxation, 2 runs (4 atoms, 7 steps): 41 s (72 k-points) and 60 s (324 k-points) on 4 vCPUs (Intel Xeon).", "r²SCAN+rVV10 single point with band energies, 2 runs (4 atoms, 72 k-points): 8 s (bands at 40 k-points) and 11 s (bands at 106 k-points) on 4 vCPUs.", "r²SCAN+rVV10+SOC single point with band energies (4 atoms, 75 k-points, bands at 12 k-points): 26 s on 4 vCPUs (Intel Xeon).", "r²SCAN+rVV10+SOC single point with band energies (4 atoms, 75 k-points, with a search for the band edges): 77 s on 16 vCPUs (AMD EPYC).", "Together these used 32 vCPU-minutes."]}}